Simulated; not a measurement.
{"formula": "Mg4RhPtGe2", "space_group": "P-6m2", "property": "electric field gradients and quadrupole couplings", "method": {"name": "r²SCAN", "program": "dft", "known_error": "These runs use's own PAW data, which differ from the ground state's."}, "notes": ["The gradients are for atoms at rest. Vzz is the tensor's principal value of largest size. A coupling is the size of eQVzz/h, for the isotope's tabulated quadrupole moment Q (Stone, IAEA, INDC(NDS)-0833, 2021). A site's number counts its element's sites in the structure's order.", "Spin–orbit coupling is left out, which can move the gradients at and beside Pt. In our tests it moved some heavy elements' by next to nothing, and Bi's in Bi₂Se₃ by over half.", "We haven't compared a gradient at Pt with measurement, so the known error doesn't cover it."], "values": {"sites": {"Mg1": {"Vzz_1e21_V_per_m2": -0.69, "asymmetry": 0.0, "isotope": "25Mg", "quadrupole_coupling_size_MHz": 3.3, "highest_NQR_line_MHz": 0.99}, "Mg2": {"Vzz_1e21_V_per_m2": 0.28, "asymmetry": 0.0, "isotope": "25Mg", "quadrupole_coupling_size_MHz": 1.34, "highest_NQR_line_MHz": 0.402}, "Rh": {"Vzz_1e21_V_per_m2": 2.67, "asymmetry": 0.0}, "Pt": {"Vzz_1e21_V_per_m2": 10.4, "asymmetry": 0.0, "Vzz_axis": "along c"}, "Ge1": {"Vzz_1e21_V_per_m2": 18.8, "asymmetry": 0.0, "isotope": "73Ge", "quadrupole_coupling_size_MHz": 89.3, "highest_NQR_line_MHz": 14.9}, "Ge2": {"Vzz_1e21_V_per_m2": 15.7, "asymmetry": 0.0, "isotope": "73Ge", "quadrupole_coupling_size_MHz": 74.3, "highest_NQR_line_MHz": 12.4}}}, "structure": {"cell": {"a": 4.321, "c": 8.624}, "sites": [["Mg", "2g", 0, 0, 0.3303], ["Mg", "2h", "1/3", "2/3", 0.1629], ["Rh", "1a", 0, 0, 0], ["Pt", "1d", "1/3", "2/3", 0.5], ["Ge", "1e", "2/3", "1/3", 0], ["Ge", "1f", "2/3", "1/3", 0.5]], "relaxed_in": "r²SCAN", "starting_structure": "a calculated one from the Open Quantum Materials Database"}, "ground_state": {"method": "r²SCAN", "program": "dft", "energy_above_hull_meV_per_atom": 12, "magnetic_order": "none"}, "notes_on_the_results": {"notes": ["By Löwdin's projections in the DFT code, Pt's d orbitals hold 9.22 electrons, and dxy + dx²−y² − (dxz + dyz)/2 − dz² is −0.05, with z along the axis of Vzz. These counts move charge from anions to cations, so they compare only between sites with like neighbours, and to about 0.03 electron. A positive imbalance makes Vzz more positive, but uneven p orbitals, which aren't counted, often outweigh it.", "The gradient at Pt is what is left of large parts that cancel.", "At Mg1, Mg2, Rh, Ge1 and Ge2, a coarser mesh of k-points may change the gradient by up to a quarter, or by 0.04 × 10²¹ V/m² where it is small."]}, "run_times": {"this_property": ["r²SCAN single point with electric field gradients (8 atoms, 3,610 k-points): 1.8 min on 4 vCPUs (Intel Xeon).", "r²SCAN single point with electric field gradients on a coarser k-mesh as a check (8 atoms, 1,800 k-points): 92 s on 4 vCPUs (Intel Xeon).", "r²SCAN single point (8 atoms, 864 k-points): 27 s on 4 vCPUs (AMD EPYC).", "Together these used 15 vCPU-minutes."]}}